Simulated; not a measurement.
{"formula": "AgC3O2N4H3", "space_group": "P-1", "property": "spin–orbit splittings at the band edges", "method": {"name": "r²SCAN with spin–orbit coupling", "program": "dft", "known_error": "In our tests on 11 semiconductors with no atom heavier than tellurium, r²SCAN's split-off energies were typically 5% under the measured ones (in Carrier and Wei, arXiv:cond-mat/0403409), while its gaps are usually too narrow, and its spin splittings have had only one test against measurement (Sakano et al., arXiv:1205.3005)."}, "notes": ["The bands, and so the gap, were made self-consistent with spin–orbit coupling, with no atom moved.", "The crystal has an inversion, which with time reversal keeps every level twofold, so no band's spins are split.", "Coordinates of k are in the reciprocal axes of the conventional cell.", "The remaining notes are on the crystal's structure and ground state.", "r²SCAN+rVV10 puts Cu's and Ag's filled d levels too high, so such a compound's gap is typically 0.6 to 1.1 eV too narrow, and can close."], "structure": {"cell": {"a": 4.994, "b": 7.522, "c": 8.178, "alpha": 110.29, "beta": 100.75, "gamma": 105.26}, "sites": [["Ag", "2i", 0.1118, 0.3371, 0.4572], ["C", "2i", 0.2789, 0.7467, 0.2771], ["C", "2i", 0.3337, 0.6672, 0.8555], ["C", "2i", 0.4525, 0.2267, 0.9501], ["O", "2i", 0.1105, 0.7125, 0.8286], ["O", "2i", 0.4091, 0.5454, 0.7408], ["N", "2i", 0.1611, 0.8622, 0.3782], ["N", "2i", 0.2213, 1.031, 0.3455], ["N", "2i", 0.3675, 1.0204, 0.2302], ["N", "2i", 0.408, 0.8433, 0.1869], ["H", "2i", 0.2782, 0.5991, 0.2662], ["H", "2i", 0.284, 0.0951, 0.9428], ["H", "2i", 0.351, 0.3264, 0.9171]], "relaxed_in": "r²SCAN+rVV10", "starting_structure": "a measured one from the Crystallography Open Database"}, "values": {"r²SCAN_gap_without_the_coupling_eV": 3.3, "r²SCAN_gap_with_the_coupling_eV": 3.27, "valence_top_at": "near k = (−0.5, 0.08, 0.42)", "conduction_bottom_at": "zone-boundary point k = (0.5, 0, 0)", "valence_spin_splitting_meV": 0, "valence_spin_splitting_coefficient_α_eV_Å": 0, "conduction_spin_splitting_meV": 0, "conduction_spin_splitting_coefficient_α_eV_Å": 0}, "ground_state": {"method": "r²SCAN+rVV10", "program": "dft", "energy_above_hull_meV_per_atom": 324, "magnetic_order": "none"}, "notes_on_the_results": {"notes": ["Without the coupling, neither edge is a threefold level that lies clear of the other bands, so no split-off energy is given."]}, "run_times": {"this_property": ["r²SCAN single point, 2 runs (26 atoms): 6 s (45 k-points) and 18 s (200 k-points) on 16 vCPUs (AMD EPYC).", "r²SCAN single point with band energies, 2 runs (26 atoms, 45 k-points): 8 s (bands at 37 k-points) and 12 s (bands at 153 k-points) on 16 vCPUs (AMD EPYC).", "r²SCAN+SOC single point with band energies (26 atoms, 45 k-points, with a search for the band edges over many further k-points): 16 s on 16 vCPUs (AMD EPYC).", "Together these used 16 vCPU-minutes."]}}